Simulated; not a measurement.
{"film": "amorphous In–Ga–Zn oxide (In:Ga:Zn = 2:1:2)", "defect": "an oxygen vacancy", "method": "Plane-wave PAW DFT in VASP 6.6.1, with the potentials In_d, Ga_d_GW, Zn, O and H, at 450 eV, in a periodic amorphous cell of about 72 metal atoms, made self-consistent at the one k-point (¼, ¼, ¼). Each run begins with a rough one in PBEsol, which in a charged cell gives a BRMIX warning, as it starts from neutral atoms. Every run is a single point at a structure that r²SCAN relaxed in our DFT code, in a cell that a learned potential had quenched. A defect's structure is a minimum from a search about one site. It needn't be the lowest there, nor its charge the stable one. The cell has one defect for about 100 O, and a uniform background cancels any charge. Its O are matched to the perfect film's by the least movement, which also names any vacant site, and a distance from the defect is from the nearest of that site and its H. r²SCAN and LAK are meta-GGAs, and HSE06 is a screened hybrid. A quadrupole coupling, as NMR sees it, is C_Q = eQV_zz/h, where V_zz is the largest principal value in size of the electric field gradient at the nucleus, with the atoms at rest and no spin. η is that tensor's asymmetry, from 0 to 1, and near 1 the sign of C_Q means little. Q is 2.85783 for ²H, −25.58 for ¹⁷O, 772 for ¹¹⁵In, 107 for ⁷¹Ga and 122 for ⁶⁷Zn, in mb (Pyykkö, Mol. Phys. 116, 1328, 2018), the last good to 8%. The cores are frozen, so their polarisation is left out. The atoms described are any H, any hydroxyl's O, the nearest metal to any H on metal and, where electrons are trapped, the nearby metal or pair of metals whose spheres gain most s electrons in r²SCAN. Beside an H, those must also match the metals that hold the electrons in our DFT code. If that leaves no O or no metal, the most changed one is added, which is that within 4 Å whose 1s level the defect moves most, up or down. In, Ga and Zn count as bonded to O within 2.65, 2.35 and 2.5 Å, and to H within 2.45, 2.2 and 2.25, and H to O within 1.3.", "film's_making": "The film is modelled by 7 cubic, periodic and stoichiometric cells of 161 atoms, with no surface and no hydrogen of their own. A learned potential cooled each from a melt, at 10 K/ps from 1,900 to 700 K, at no pressure. 1 more of this film's cells was dropped for beginning to crystallise. r²SCAN relaxed the cells to zero pressure, though a cube keeps a shear stress of about 1 GPa, and aged them: it put a vacancy (neutral, and +2) or a proton at each O, or a hydride beside each metal atom, relaxed, undid that and relaxed again, and kept any form that was over 0.04 eV lower with no O–O or metal–metal bond. A wider search can still find lower ones. A sputtered or ALD film isn't made so, and its structure may differ.", "known_errors": "Against PySCF's r²SCAN with all electrons in 11 small molecules, the gradients at In, Ga and Zn were on average 10 to 12% too small with the usual potentials, and 2 to 4% with semicore ones, which free the next s and p shells. With either they were about 4% too small at O, and 3% too large at H. In four cells of amorphous InGaZnO₄, semicore potentials raised In's by 10%, Ga's by 9% and Zn's by 4%. No value here is corrected for that. In five defects' cells with the usual potentials, a cutoff of 600 eV or four k-points moved an element's in r²SCAN by under 1% on average. No larger cell was tried, and no second code has repeated a film.", "lab_check": "Against seven measured couplings of Zn, Ga and O in crystalline oxides and hydroxides, r²SCAN's median miss was 20%, which misses our bar of 15%, LAK's 20% and HSE06's 18%. r²SCAN's were 20 to 26% too small at three Ga, 43% at the one Zn, and up to 17% too large at three O. With semicore potentials, which we tried afterwards, its median miss was 18%. We found none at In or H, or in a film.", "series": "Quadrupole couplings: oxygen vacancies in amorphous In–Ga–Zn oxide (In:Ga:Zn = 2:1:2)", "cell": {"name": "cell 3, site 75", "atoms_with_no_defect": "In28 Ga14 Zn28 O91", "side_Å": 12.62, "film's_density_g/cm³": 6.03}, "charge": "+2", "metals_about_the_vacant_site_in_the_perfect_film": "InGa2", "atoms_within_4_Å_of_the_defect_or_described_below,_by_their_numbers_in_this_cell,_xyz_in_Å": "the vacant site: 0.00 0.00 0.00; Ga 31: 1.84 1.69 0.62; O 82: -1.12 1.28 1.98; In 22: -2.52 0.72 0.61; Ga 34: 0.56 -2.07 -1.76; O 150: -0.81 -0.97 -2.50; O 102: 0.51 2.76 -0.01; O 99: -0.70 -2.74 -0.55; O 74: 1.83 0.76 2.14; O 127: -2.46 1.64 -1.29; Ga 32: -1.12 -0.26 3.08; Zn 48: -2.27 -1.92 -1.40; O 108: 3.07 1.11 -0.59; O 153: 0.77 1.59 -2.87; O 117: -2.57 -0.99 2.01; O 126: 2.32 -2.17 -1.28; In 15: -1.36 1.05 -3.01; Zn 61: -0.60 3.12 1.63; O 89: -0.25 -1.92 3.05; O 71: -3.57 -0.83 -0.44", "nuclei": [{"nucleus": "¹⁷O of atom 74", "is": "the most changed O within 4 Å", "neighbours_(and_how_many_O_each_metal_has)": "Ga at 1.78 Å (4 O), Ga at 1.85 Å (4 O), In at 2.16 Å (6 O)", "from_the_defect_Å": 2.92, "in_the_perfect_film": "Ga at 1.83 Å (4 O), Ga at 1.83 Å (4 O), In at 2.14 Å (6 O)", "moved_from_there_Å": 0.34, "in_the_perfect_film_in_r²SCAN": {"C_Q_MHz": 4.81, "η": 0.91}, "C_Q_MHz": {"r²SCAN": -4.23, "LAK": -4.03, "HSE06": -4.35}, "η": {"r²SCAN": 0.52, "LAK": 0.45, "HSE06": 0.55}}, {"nucleus": "⁷¹Ga of atom 34", "is": "the most changed metal within 4 Å", "neighbours": "O at 1.82, 1.87, 1.91 and 1.96 Å; nearest metal Zn at 2.85 Å", "from_the_defect_Å": 2.78, "in_the_perfect_film": "O at 1.83, 1.84, 1.90 and 1.92 Å; nearest metal Zn at 2.78 Å", "moved_from_there_Å": 0.99, "in_the_perfect_film_in_r²SCAN": {"C_Q_MHz": 15.5, "η": 0.97}, "C_Q_MHz": {"r²SCAN": 34.9, "LAK": 35.0, "HSE06": 36.4}, "η": {"r²SCAN": 0.6, "LAK": 0.6, "HSE06": 0.61}}], "other_atoms_within_4_Å": {"columns": "the atom (and its neighbours), its distance from the defect in Å, C_Q in MHz in the perfect film in r²SCAN, the same here in r²SCAN, LAK and HSE06, and η here in r²SCAN", "rows": ["Ga 31 (4 O) 2.58 -9.0 38.4 38.6 39.8 0.33", "O 82 (InGaZn) 2.60 3.50 4.66 4.23 4.91 0.42", "In 22 (5 O, was 6 O) 2.69 288 288 285 308 0.99", "O 150 (In2GaZn) 2.80 -1.86 -2.47 -2.33 -2.59 0.64", "O 102 (Ga2Zn2) 2.81 2.60 -2.49 -2.39 -2.55 0.88", "O 99 (GaZn2, was GaZn3) 2.88 1.89 -2.82 -2.70 -2.93 0.40", "O 127 (In3Zn) 3.22 3.24 3.14 2.87 3.33 0.71", "Ga 32 (5 O) 3.28 19.0 14.7 14.7 15.1 0.47", "Zn 48 (4 O) 3.29 19.7 -19.3 -19.6 -20.2 0.93", "O 108 (In2GaZn) 3.32 2.98 3.12 3.00 3.27 0.45", "O 153 (InZn3) 3.37 -3.59 -3.77 -3.62 -3.91 0.55", "O 117 (InGaZn2, was InGaZn3) 3.41 2.61 2.47 2.30 2.60 0.51", "O 126 (In3Ga) 3.43 -4.50 -4.24 -4.04 -4.36 0.21", "In 15 (6 O) 3.47 -188 -147 -145 -156 0.69", "Zn 61 (4 O) 3.57 10.7 -10.7 -11.0 -11.2 0.74", "O 89 (Ga2Zn) 3.61 4.49 4.37 4.01 4.58 0.41", "O 71 (In2Zn2) 3.69 -2.75 -2.98 -2.86 -3.09 0.59"]}, "run_times": ["r²SCAN ground state, with core levels and field gradients, in VASP, 2 runs (160 to 161 atoms): 564 to 582 s each on 16 vCPUs (AMD EPYC).", "LAK ground state, with core levels and field gradients, in VASP (160 atoms): 721 s on 16 vCPUs (AMD EPYC).", "HSE06 ground state, with core levels and field gradients, in VASP (160 atoms): 3,275 s on 16 vCPUs (AMD EPYC)."]}